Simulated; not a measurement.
{"formula": "NbV6Ru5", "space_group": "Cmmm", "property": "plasma frequency and Fermi velocity", "method": {"name": "r²SCAN", "program": "The DFT code and BoltzTraP2 26.3.1", "known_error": "In our tests on 28 metals, its plasma frequencies missed the measured ones by 13% in the median and were mostly too high, most of all in the magnets Fe and FeSn, at 1.7 and 2.6 times the measured."}, "notes": ["BoltzTraP2 interpolated the bands from 4048 irreducible k-points. The sums over the Fermi surface are at 300 K, without spin–orbit coupling. The plasma frequency is Drude's, unscreened. All electrons are taken to have one mean free path λ, which isn't calculated. Correlations that make electrons heavier are left out.", "These are the figures of the magnetic order that is given, and can change much with that order."], "caution": "The crystal's structure or ground state is in some doubt; see the notes after the results.", "structure": {"cell": {"a": 4.254, "b": 12.801, "c": 6.021}, "sites": [["Nb", "2a", 0, 0, 0], ["V", "4l", 0, 0.5, 0.2513], ["V", "8n", 0, 0.1661, 0.2493], ["Ru", "2d", 0, 0, 0.5], ["Ru", "4i", 0, 0.3306, 0], ["Ru", "4j", 0, 0.3323, 0.5]], "relaxed_in": "r²SCAN", "starting_structure": "a calculated one from the Alexandria database"}, "values": {"plasma_frequency_eV": 4.3, "rms_fermi_velocity_1e5_m_per_s": 3.15, "resistivity_times_mean_free_path_1e-16_ohm_m2": 9.42, "lowest_plasma_frequency_eV": 4.12, "highest_plasma_frequency_eV": 4.41, "resistivity_times_mean_free_path_along_best_axis_1e-16_ohm_m2": 8.98, "resistivity_times_mean_free_path_along_worst_axis_1e-16_ohm_m2": 10.3, "spin_polarisation_of_current_percent": 13}, "ground_state": {"method": "r²SCAN", "program": "dft", "energy_above_hull_meV_per_atom": 52, "magnetic_order": "ferromagnetic"}, "notes_on_the_results": {"notes": ["The plasma frequency is 4.41 eV along c, 4.36 along a and 4.12 along b, with a root mean square of 4.30.", "The resistivity times λ is 8.98 × 10⁻¹⁶ Ω m² along a, 9.12 along c and 10.3 along b, with a harmonic mean of 9.42.", "The mean plasma frequency is 3.23 eV for the majority spin and 2.84 eV for the minority spin, which add in squares. In these sums the two spins have 0.80 and 0.18 states per eV and atom, with root-mean-square velocities of 2.62 and 4.86 × 10⁵ m/s. With one relaxation time, the current's spin polarisation is 13%, in favour of the majority spin.", "The remaining notes are on the crystal's structure and ground state.", "DFT often gives a metal weak moments that the real one lacks, so this one's may not be real."]}, "run_times": {"this_property": ["r²SCAN single point with band energies, 21 runs (12 atoms, 540 k-points, spin-polarised): from 21 s (bands at 88 k-points) to 48 s (bands at 449 k-points) on 16 vCPUs, summing to 12 min.", "BoltzTraP2, band interpolation and Boltzmann transport, 4 runs (12 atoms, 23 bands): from 5 s (88 irreducible k-points) to 23 s (1,463 irreducible k-points) on 4 vCPUs (AMD EPYC), summing to 42 s.", "BoltzTraP2, band interpolation and Boltzmann transport (12 atoms, 23 bands, 4,048 irreducible k-points): 68 s on 32 vCPUs (AMD EPYC).", "Together these used 3.9 vCPU-hours."]}}